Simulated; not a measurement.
{"formula": "Mn2AgAu6", "space_group": "C2/m", "property": "Bader charges", "method": {"name": "r²SCAN, with Bader's analysis of the density", "program": "our DFT code", "known_error": "In our tests on over 100 crystals, our DFT code's and VASP's mean charges of an element differed by 0.01 e in the median, and by about 0.3 e at most, in perchlorates, where our DFT code's match a calculation with all the electrons."}, "notes": ["Sites are numbered by element in the order of the structure's list, and are given only where an element's atoms differ by 0.05 e or more.", "A Bader charge is not an oxidation state: in a salt it's usually smaller, and in an alloy it also counts how the atoms share the space.", "Our own script averages the atoms' charges, and gives any maximum of the density on a bond between two like atoms of a non-metal or metalloid to those atoms.", "Electrons between the atoms, as in an electride, count as an atom's unless the density has a maximum there.", "The values leave out spin–orbit coupling.", "The remaining notes are on the crystal's structure and ground state.", "r²SCAN can give a metal moments that are too large, or that the real one lacks, and can choose the wrong order."], "values": {"mean_charges_e": {"Mn": 1.02, "Ag": 0.07, "Au": -0.35}, "charges_of_unlike_sites_e": {"Au1": -0.44, "Au2": -0.33, "Au3": -0.28}, "mean_basin_volumes_Å3": {"Mn": 11.4, "Ag": 15.9, "Au": 19.1}}, "structure": {"cell": {"a": 12.405, "b": 3.995, "c": 6.523, "beta": 108.56}, "sites": [["Mn", "4i", 0.4407, 0, 0.6621], ["Ag", "2a", 0, 0, 0], ["Au", "4i", 0.1045, 0, 0.6638], ["Au", "4i", 0.2185, 0, 0.3354], ["Au", "4i", 0.3377, 0, -0.0005]], "relaxed_in": "r²SCAN", "starting_structure": "a calculated one from the Alexandria database"}, "ground_state": {"method": "r²SCAN", "program": "our DFT code", "energy_above_hull_meV_per_atom": 41, "magnetic_order": "antiferromagnetic"}, "run_times": {"this_property": ["Our DFT code, r²SCAN single point with Bader charges (18 atoms, 308 k-points, spin-polarised): 2.3 min on 16 vCPUs (Intel Xeon)."]}}